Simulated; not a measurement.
{"formula": "CsFeSbF6", "space_group": "P1", "property": "effective masses", "method": {"name": "r²SCAN+U without spin–orbit coupling or phonons, as the bare bands' conductivity masses, averaged over each edge's carriers at 300 K", "program": "The DFT code and BoltzTraP2 26.3.1"}, "notes": ["A carrier's mass is the harmonic mean over directions.", "The distance to the next band is the least at one k-point, among the states within 0.1 eV of the edge.", "A density-of-states mass is that of one band with both spins which would hold as many carriers.", "Spin–orbit coupling on its heavy atoms can change the masses markedly.", "The moments are held in their order, which a real crystal may have lost at 300 K. Another order, even of nearly the same energy, can halve or double a heavy mass.", "Values are capped at 50 mₑ. A heavier mass is only rough, and the interpolation's noise can make it far too light.", "These masses can depend strongly on the U, and with the same U two codes differed by a quarter in one of our tests. Real carriers in such a crystal may hop as small polarons, which are left out.", "Coordinates of k are in the reciprocal axes of the conventional cell.", "The remaining notes are on the crystal's structure and ground state.", "In our tests on five chlorides and bromides, the gap in r²SCAN with a U was up to 1.5 eV too narrow. We have tested no fluoride, whose gap may be several eV too narrow.", "r²SCAN+U can choose the wrong magnetic order, or give one to a crystal that really has none."], "caution": "Some of these results are doubtful; see the notes after them.", "values": {"electron_mass_mₑ": 4.4, "electron_masses_by_direction_mₑ": {"at 28° from the normal to the bc plane": 2.9, "at 15° from [011]": 4.8, "at 11° from [11−1]": 7.7}, "electron_density_of_states_mass_mₑ": 4.2, "effective_density_of_conduction_states_at_300_K_per_cm3": 2.1e+20, "conduction_bottom_at": "zone-boundary point k = (0.5, 0, 0)", "distance_to_the_next_conduction_band_of_its_spin_eV": 0.19, "distance_to_the_conduction_bottom_of_the_other_spin_eV": 0.11, "hole_mass_mₑ": "over 50", "hole_masses_by_direction_mₑ": {"at 4° from [110]": "over 50", "at 9° from [1−10]": "over 50", "normal to the ab plane": "over 50"}, "hole_density_of_states_mass_mₑ": 24, "effective_density_of_valence_states_at_300_K_per_cm3": 3e+21, "valence_top_at": "zone-boundary point k = (0, 0.5, 0)", "distance_to_the_next_valence_band_of_its_spin_eV": 1.47, "distance_to_the_valence_top_of_the_other_spin_eV": 1.31}, "structure": {"cell": {"a": 5.323, "b": 5.727, "c": 6.035, "alpha": 90.09, "beta": 88.02, "gamma": 67.71}, "sites": [["Cs", "1a", 0, 0, 0], ["Fe", "1a", 0.3277, 0.2874, 0.471], ["Sb", "1a", 0.6964, 0.6365, 0.506], ["F", "1a", 0.0372, 0.5233, 0.2654], ["F", "1a", 0.3383, 0.6145, 0.6413], ["F", "1a", 0.4826, 0.9281, 0.2924], ["F", "1a", 0.4807, 0.0857, 0.7205], ["F", "1a", 0.5805, 0.4396, 0.2834], ["F", "1a", 0.9455, 0.2522, 0.5709]], "relaxed_in": "r²SCAN+U (U = 2.5 eV on Fe)", "starting_structure": "a calculated one from the Alexandria database"}, "ground_state": {"method": "r²SCAN+U", "program": "dft", "energy_above_hull_meV_per_atom": 82, "magnetic_order": "ferromagnetic", "kind_of_order_is_decided_in_this_method": false}, "notes_on_the_results": {"notes": ["Holes, whose edge lies at the zone-boundary point k = (0, 0.5, 0): 82 mₑ at 4° from [110], 190 at 9° from [1−10] and 12000 normal to the ab plane, with a harmonic mean of 170. Their density-of-states mass, that of one band with both spins which would hold as many carriers as all their valleys do, is 24.4 mₑ. At the edge's own wavevector, the next band of its spin lies 1.67 eV lower. Among the states within 0.1 eV of the edge, that vertical distance falls to about 1.47 eV. The other spin's edge lies about 1.31 eV lower.", "The remaining notes are on the crystal's structure and ground state.", "The crystal's relaxation moved far from the starting structure.", "The magnetic order is undecided, since the lowest states are too close to rank with confidence."], "on_the_method": {"known_error": "We have no test on magnets or on bands as narrow as its electrons' and holes', whose masses depend strongly on the functional and the U, and whose real carriers often hop as small polarons."}}, "run_times": {"this_property": ["r²SCAN+U single point with band energies, 5 runs (9 atoms, 252 k-points, spin-polarised): from 19 s (bands at 61 k-points) to 64 s (bands at 320 k-points) on 16 vCPUs (Intel Xeon), summing to 3.5 min.", "BoltzTraP2, band interpolation and Boltzmann transport (9 atoms, 5 bands, 494 irreducible k-points): 13 s on 4 vCPUs (Intel Xeon).", "Together these used 57 vCPU-minutes."]}}